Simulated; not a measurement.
{"formula": "MgRuSi2", "space_group": "Cmcm", "property": "relaxed structure and formation energy", "method": {"name": "r²SCAN", "program": "dft", "known_error": "On alloys and other crystals with few anions or none in our tests, it missed measured formation enthalpies by 0.05 eV per atom and volumes by 1.5% on average. Its competing phases and elements may have used any of our builds. Put on one zero, their energies agreed within 0.13 meV per atom in nine of ten, but about one magnetic run in fifty ended in another state."}, "notes": ["The hull is built from a list of measured and predicted phases of these elements, in the same method. Most of those were relaxed by a learned potential and then loosely by DFT, which in a few left the potential's cell as it was.", "In our tests the cohesive energies of 22 transition metals missed by 0.4 eV per atom on average, and a compound carries its elements' errors in proportion.", "The states at the Fermi level are averaged over about 0.1 eV.", "The formation energy is relative to hcp Mg, hcp Ru and diamond Si.", "Our list of phases has no other structure of this formula, so none was compared."], "values": {"formation_energy_eV_per_atom": -0.411, "energy_above_hull_meV_per_atom": 55, "cohesive_energy_eV_per_atom": 4.75, "band_gap_eV": 0.0, "states_at_fermi_level_per_eV_per_atom": 0.16, "unenhanced_sommerfeld_coefficient_mJ_per_K2_per_mol_of_atoms": 0.37, "density_g_per_cm3": 5.19, "volume_Å3_per_atom": 14.52, "magnetic_order": "none", "dimensions_of_bonding": 3, "is_polar": false, "nearest_neighbours_Å": {"Ru–Si": 2.47, "Mg–Ru": 2.6}, "neighbours": {"Mg": "3 Ru (1 at 2.60 and 2 at 2.68 Å), 8 Si (4 at 2.82 and 4 at 2.90 Å) and 2 Mg at 3.13 Å [2 more Si at 3.48 Å]", "Ru": "6 Si (4 at 2.47 and 2 at 2.54 Å), 3 Mg (1 at 2.60 and 2 at 2.68 Å) and 2 Ru at 3.13 Å", "Si": "3 Ru (2 at 2.47 and 1 at 2.54 Å), 3 Si (1 at 2.65 and 2 at 2.71 Å) and 4 Mg (2 at 2.82 and 2 at 2.90 Å) [1 more Mg at 3.48 Å]"}, "lowest_mixture_of_other_formulas": [{"formula": "Ru2Si3", "space_group": "Pbcn", "share_of_atoms": 0.625, "formation_energy_eV_per_atom": -0.623, "structure_is_from": "the Materials Project"}, {"formula": "Mg2Si", "space_group": "Fm-3m", "share_of_atoms": 0.375, "formation_energy_eV_per_atom": -0.204, "structure_is_from": "the Materials Project"}], "energy_above_that_mixture_meV_per_atom": 55}, "structure": {"cell": {"a": 3.131, "b": 9.547, "c": 7.771}, "sites": [["Mg", "4c", 0, 0.046, 0.25], ["Ru", "4c", 0, 0.7742, 0.25], ["Si", "8f", 0, 0.3633, 0.03]], "relaxed_in": "r²SCAN", "before_relaxation": {"source": "a guess, made by putting other elements into a known structure and scaling its cell", "space_group": "Cmcm", "cell": {"a": 3.487, "b": 9.099, "c": 7.476}, "sites": [["Mg", "4c", 0, 0.0609, 0.25], ["Ru", "4c", 0, 0.7767, 0.25], ["Si", "8f", 0, 0.3588, 0.0449]]}}, "notes_on_the_results": {"notes": ["DFT reaches this structure both by itself and after a learned potential has taken the relaxation's first steps. No distortion of lower symmetry was looked for, except any that an order of spins or orbitals brings, so the crystal may be unstable against one.", "No moments survive from a start with parallel spins.", "Its electrons could fill whole bands, but these overlap the next by at least 1.27 eV."]}, "run_times": {"relaxation_and_ground_state": ["The learned potential PET-MAD, first guess at the structure, which DFT may not use (8 atoms): 17 s on 4 vCPUs (AMD EPYC).", "r²SCAN single point, 5 runs (8 atoms): from 6 s (288 k-points, light settings) to 16 s (800 k-points) on 4 vCPUs (AMD EPYC), summing to 55 s.", "r²SCAN relaxation (8 atoms, 324 k-points, 6 steps): 7 s on 16 vCPUs (AMD EPYC).", "r²SCAN relaxation, 2 runs (8 atoms, 144 k-points): 9 s (2 steps) and 14 s (8 steps) on 4 vCPUs (AMD EPYC).", "r²SCAN single point with band energies (8 atoms, 432 k-points, bands at 318 k-points): 6 s on 16 vCPUs (AMD EPYC).", "Together these used 9.8 vCPU-minutes."]}}